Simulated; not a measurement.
{"formula": "La2PSe", "space_group": "R-3m", "property": "electric field gradients and quadrupole couplings", "method": {"name": "r²SCAN+rVV10", "program": "dft", "known_error": "In our tests on 74 crystals, 83 quadrupole couplings of various elements lay typically 10% from the measured ones, and within 25% four times in five, though small ones can be far off."}, "notes": ["The gradients are for atoms at rest. Vzz is the tensor's principal value of largest size. A coupling is the size of eQVzz/h, for the isotope's tabulated quadrupole moment Q (Stone, IAEA, INDC(NDS)-0833, 2021)."], "caution": "Some of these results are doubtful; see the notes after them.", "values": {"sites": {"La": {"Vzz_1e21_V_per_m2": 0.19, "asymmetry": 0.0, "Vzz_axis": "along c", "isotope": "139La", "quadrupole_coupling_size_MHz": 0.969, "highest_NQR_line_MHz": 0.208}, "P": {"Vzz_1e21_V_per_m2": 0.45, "asymmetry": 0.0}, "Se": {"Vzz_1e21_V_per_m2": -0.69, "asymmetry": 0.0}}}, "structure": {"cell": {"a": 4.269, "c": 21.189}, "sites": [["La", "6c", 0, 0, 0.2553], ["P", "3a", 0, 0, 0], ["Se", "3b", 0, 0, 0.5]], "relaxed_in": "r²SCAN+rVV10", "starting_structure": "a calculated one from the Alexandria database"}, "ground_state": {"method": "r²SCAN+rVV10", "program": "dft", "energy_above_hull_meV_per_atom": 0, "magnetic_order": "none"}, "notes_on_the_results": {"notes": ["At P and Se, a coarser mesh of k-points may change the gradient by up to a quarter, or by 0.04 × 10²¹ V/m² where it is small."]}, "run_times": {"this_property": ["r²SCAN+rVV10 single point with electric field gradients, 2 runs (4 atoms): 10 s (4,000 k-points) and 16 s (8,788 k-points) on 16 vCPUs (AMD EPYC)."]}}